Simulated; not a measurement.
{"formula": "C11H12FIN4O3", "space_group": "P1", "property": "band gap", "method": {"name": "HSE06, without phonons or spin–orbit coupling, but for the values that name the coupling", "program": "dft", "known_error": ""}, "notes": ["The change that spin–orbit coupling makes to the gap is from HSE06 made self-consistent with it.", "Coordinates of k are in the reciprocal axes of the conventional cell."], "caution": "The crystal's structure or ground state is in some doubt; see the notes after the results.", "values": {"band_gap_eV": 3.86, "gap_type": "indirect", "valence_top_at": "Γ", "conduction_bottom_at": "zone-boundary point k = (0.5, 0, 0.5)", "least_direct_gap_eV": 4.02, "least_direct_gap_at": "Γ", "band_gap_with_spin_orbit_eV": 3.84, "least_direct_gap_with_spin_orbit_eV": 4.01}, "structure": {"cell": {"a": 5.455, "b": 6.798, "c": 9.003, "alpha": 84.39, "beta": 78.59, "gamma": 71.98}, "sites": [["C", "1a", 0, 0, 0], ["C", "1a", -0.0152, 0.4977, 0.3214], ["C", "1a", 0.1959, 0.1859, 0.4355], ["C", "1a", 0.1766, -0.0324, 0.4388], ["C", "1a", 0.6188, 0.5686, 0.0165], ["C", "1a", 0.6928, 0.469, 0.147], ["C", "1a", 0.716, 0.744, 0.9891], ["C", "1a", 0.7482, 0.8888, 0.8693], ["C", "1a", 0.8465, 0.7431, 0.1088], ["C", "1a", 0.8254, 0.4928, 0.4798], ["C", "1a", 1.0072, 0.322, 0.5636], ["H", "1a", 0.1124, 0.1062, 0.0026], ["H", "1a", 0.2876, 0.4354, 0.5844], ["H", "1a", 0.1118, 0.5962, 0.3183], ["H", "1a", 0.2218, 0.8905, 0.5474], ["H", "1a", 0.3227, 0.8818, 0.3468], ["H", "1a", 0.3983, 0.1763, 0.4426], ["H", "1a", 0.5181, 0.8222, 0.7419], ["H", "1a", 0.6633, 0.3289, 0.2032], ["H", "1a", 0.6966, 0.9851, 0.6516], ["H", "1a", 0.8975, 0.2363, 0.6446], ["H", "1a", 0.9293, -0.0467, 0.3165], ["H", "1a", 0.7596, 0.6406, 0.5343], ["O", "1a", 0.1368, 0.4085, 0.6494], ["O", "1a", 0.1337, 0.2883, 0.2942], ["O", "1a", 0.9228, 0.966, 0.4259], ["N", "1a", -0.0248, 0.877, 0.1238], ["N", "1a", 0.6314, 0.9125, 0.7478], ["N", "1a", 0.8313, 0.576, 0.2044], ["N", "1a", 0.9027, 0.0079, 0.8744], ["I", "1a", 0.4084, 0.4717, 0.886], ["F", "1a", 0.6023, 0.4358, 0.4684]], "relaxed_in": "r²SCAN+rVV10", "starting_structure": "a measured one from the Crystallography Open Database"}, "ground_state": {"method": "r²SCAN+rVV10", "program": "dft", "energy_above_hull_meV_per_atom": 299, "band_gap_eV": 3.11, "band_gap_with_spin_orbit_eV": 3.1, "magnetic_order": "none"}, "notes_on_the_results": {"notes": ["The remaining notes are on the crystal's structure and ground state.", "The crystal's relaxation moved far from the starting structure.", "Its volume ends 6% smaller than in the measured structure from which it began. The calculation leaves out thermal and zero-point expansion."]}, "run_times": {"this_property": ["HSE06 single point with band energies, 2 runs (32 atoms): 11 s (12 k-points, bands at 1 k-point) and 21 s (18 k-points, bands at 6 k-points) on 16 vCPUs (AMD EPYC).", "HSE06+SOC single point with band energies (32 atoms, 12 k-points, bands at 1 k-point): 1.8 min on 16 vCPUs (Intel Xeon).", "Together these used 38 vCPU-minutes."]}}